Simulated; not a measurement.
{"formula": "MgSbBr6", "space_group": "R-3m", "property": "relaxed structure and formation energy", "method": {"name": "r²SCAN+rVV10", "program": "dft", "known_error": "On crystals of molecules or chains in our tests, it missed measured formation enthalpies by 0.07 eV per atom and volumes by 3% on average. Its competing phases and elements may have used any of our builds. Put on one zero, their energies agreed within 0.13 meV per atom in nine of ten, but about one magnetic run in fifty ended in another state."}, "notes": ["A learned potential took the relaxation's first steps, and DFT finished it. No distortion of lower symmetry was looked for, except any that an order of spins or orbitals brings, so the crystal may be unstable against one.", "The values with spin–orbit coupling rest on a further run, with no atom moved. All the others leave it out.", "The hull is built from a list of measured and predicted phases of these elements, in the same method. Most of those were relaxed by a learned potential and then loosely by DFT, which in a few left the potential's cell as it was.", "The states at the Fermi level are averaged over about 0.1 eV.", "The formation energy is relative to hcp Mg, rhombohedral Sb and solid Br₂.", "Our list of phases has no other structure of this formula, so none was compared.", "This is the lowest state found from five collinear starts."], "caution": "Some of these results are doubtful; see the notes after them.", "structure": {"cell": {"a": 12.69, "c": 6.748}, "sites": [["Mg", "3a", 0, 0, 0], ["Sb", "3b", 0, 0, 0.5], ["Br", "18h", 0.0958, 0.9042, 0.7479]], "relaxed_in": "r²SCAN+rVV10", "before_relaxation": {"source": "a calculated one from the Alexandria database", "space_group": "R-3m", "cell": {"a": 13.247, "c": 6.838}, "sites": [["Mg", "3a", 0, 0, 0], ["Sb", "3b", 0, 0, 0.5], ["Br", "18h", 0.0924, 0.9076, 0.7498]]}}, "values": {"formation_energy_eV_per_atom": -0.86, "energy_above_hull_meV_per_atom": 112, "cohesive_energy_eV_per_atom": 2.55, "band_gap_eV": 0.0, "states_at_fermi_level_per_eV_per_atom": 0.42, "unenhanced_sommerfeld_coefficient_mJ_per_K2_per_mol_of_atoms": 1.0, "density_g_per_cm3": 3.31, "volume_Å3_per_atom": 39.21, "magnetic_order": "none", "formation_energy_with_spin_orbit_eV_per_atom": -0.856, "band_gap_with_spin_orbit_eV": 0.0, "states_at_fermi_level_with_spin_orbit_per_eV_per_atom": 0.43, "dimensions_of_bonding": 1, "is_polar": false, "nearest_neighbours_Å": {"Sb–Br": 2.69, "Mg–Br": 2.71}, "neighbours": {"Mg": "6 Br at 2.71 Å [MgBr₆ octahedron, angles 85 to 95°]", "Sb": "6 Br at 2.69 Å [SbBr₆ octahedron, angles 85 to 95°]", "Br": "1 Sb at 2.69 Å and 1 Mg at 2.71 Å"}, "shortest_distances_of_other_pairs_Å": {"Mg–Sb": 3.37}, "lowest_mixture_of_other_formulas": [{"formula": "SbBr3", "space_group": "Pnma", "share_of_atoms": 0.5, "formation_energy_eV_per_atom": -0.663, "structure_is_from": "the Materials Project"}, {"formula": "MgBr2", "space_group": "P-3m1", "share_of_atoms": 0.375, "formation_energy_eV_per_atom": -1.71, "structure_is_from": "the Materials Project"}, {"formula": "Br2", "share_of_atoms": 0.125}], "energy_above_that_mixture_meV_per_atom": 112}, "notes_on_the_results": {"notes": ["Through its 6 Br, Mg shares faces with 2 Sb. Through its 6 Br, Sb shares faces with 2 Mg.", "The strongest bonds, judged by their lengths, form chains, and the shortest contact between those is Br–Br at 3.32 Å.", "By the formula's charges, its Sb has a partly filled s shell, so in the real crystal those ions may split into two valences and open a gap. In our tests BaBiO₃, SrBiO₃ and BiO₂ were metals with one Bi site, but had gaps in lower forms with two."]}, "run_times": {"relaxation_and_ground_state": ["The learned potential PET-MAD, first guess at the structure, which DFT may not use (8 atoms): 17 s on 4 vCPUs (Intel Xeon).", "r²SCAN+rVV10 single point, 6 runs (8 atoms): from 13 s (80 k-points, spin-polarised, light settings) to 21 s (80 k-points, light settings) on 4 vCPUs (Intel Xeon), summing to 93 s.", "r²SCAN+rVV10 single point, 3 runs (16 atoms, spin-polarised, light settings): from 4 s (54 k-points) to 16 s (64 k-points) on 16 vCPUs, summing to 26 s.", "r²SCAN+rVV10 relaxation, 5 runs (8 atoms): from 9 s (392 k-points, spin-polarised, 4 steps) to 38 s (135 k-points, spin-polarised, 7 steps) on 16 vCPUs, summing to 1.8 min.", "r²SCAN+rVV10 single point with band energies (8 atoms, 135 k-points, bands at 110 k-points): 16 s on 16 vCPUs (Intel Xeon).", "r²SCAN+rVV10 single point with density of states (8 atoms, 80 k-points, 640-point k-mesh for the density of states): 11 s on 16 vCPUs (Intel Xeon).", "r²SCAN+rVV10+SOC single point with density of states (8 atoms, 80 k-points, 640-point k-mesh for the density of states): 30 s on 16 vCPUs (Intel Xeon).", "Together these used 59 vCPU-minutes."]}}